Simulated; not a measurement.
{"formula": "La3Pd6Al2", "space_group": "Im-3m", "property": "relaxed structure and formation energy", "method": {"name": "r²SCAN", "program": "dft", "known_error": "On alloys and other crystals with few anions or none in our tests, it missed measured formation enthalpies by 0.05 eV per atom and volumes by 1.5% on average. Its competing phases and elements may have used any of our builds. Put on one zero, their energies agreed within 0.13 meV per atom in nine of ten, but about one magnetic run in fifty ended in another state."}, "notes": ["A learned potential took the relaxation's first steps, and DFT finished it. No distortion of lower symmetry was looked for, except any that an order of spins or orbitals brings, so the crystal may be unstable against one.", "The hull is built from a list of measured and predicted phases of these elements, in the same method. Most of those were relaxed by a learned potential and then loosely by DFT, which in a few left the potential's cell as it was.", "In our tests the cohesive energies of 22 transition metals missed by 0.4 eV per atom on average, and a compound carries its elements' errors in proportion.", "The states at the Fermi level are averaged over about 0.1 eV.", "The formation energy is relative to double hcp La, fcc Pd (ferromagnetic in r²SCAN, unlike the real metal; the moments lower that metal by about 10 meV per Pd atom) and fcc Al.", "Our list of phases has no other structure of this formula, so none was compared."], "caution": "Some of these results are doubtful; see the notes after them.", "structure": {"cell": {"a": 9.677}, "sites": [["La", "12e", 0.2957, 0, 0], ["Pd", "24h", 0, 0.3257, 0.3257], ["Al", "8c", 0.25, 0.25, 0.25]], "relaxed_in": "r²SCAN", "before_relaxation": {"source": "a calculated one from the Alexandria database", "space_group": "Im-3m", "cell": {"a": 9.703}, "sites": [["La", "12e", 0.2927, 0, 0], ["Pd", "24h", 0, 0.3283, 0.3283], ["Al", "8c", 0.25, 0.25, 0.25]]}}, "values": {"formation_energy_eV_per_atom": -0.864, "energy_above_hull_meV_per_atom": 35, "cohesive_energy_eV_per_atom": 4.83, "band_gap_eV": 0.0, "states_at_fermi_level_per_eV_per_atom": 0.38, "unenhanced_sommerfeld_coefficient_mJ_per_K2_per_mol_of_atoms": 0.89, "density_g_per_cm3": 8.13, "volume_Å3_per_atom": 20.59, "magnetic_order": "ferromagnetic", "kind_of_order_is_decided_in_this_method": true, "net_moment_μB_per_formula_unit": 1.3, "dimensions_of_bonding": 3, "is_polar": false, "nearest_neighbours_Å": {"Pd–Al": 2.63, "La–Pd": 3.1}, "neighbours": {"La": "8 Pd (4 at 3.10 and 4 at 3.16 Å), 4 Al at 3.45 Å and 5 La (1 at 3.95 and 4 at 4.05 Å)", "Pd": "2 Al at 2.63 Å, 6 Pd (4 at 2.80 and 2 at 3.37 Å) and 4 La (2 at 3.10 and 2 at 3.16 Å)", "Al": "6 Pd at 2.63 Å and 6 La at 3.45 Å [icosahedron]"}, "lowest_mixture_of_other_formulas": [{"formula": "LaPd2Al", "space_group": "Pnma", "share_of_atoms": 0.675, "formation_energy_eV_per_atom": -0.905, "structure_is_by_analogy": true}, {"formula": "La3Pd5", "space_group": "Fdd2", "share_of_atoms": 0.208, "formation_energy_eV_per_atom": -0.879, "structure_is_by_analogy": true}, {"formula": "La2Pd6Al", "space_group": "R-3m", "share_of_atoms": 0.117, "formation_energy_eV_per_atom": -0.894, "structure_is_by_analogy": true}], "energy_above_that_mixture_meV_per_atom": 35}, "notes_on_the_results": {"notes": ["The relaxed crystal is itself among the listed phases, one from Alexandria.", "DFT often gives a metal weak moments that the real one lacks, so this one's may not be real."]}, "run_times": {"relaxation_and_ground_state": ["The learned potential PET-MAD, first guess at the structure, which DFT may not use (22 atoms): 14 s on 4 vCPUs (AMD EPYC).", "r²SCAN single point, 12 runs: from 11 s (22 atoms, 5×5×5 k-mesh, light settings) to 4.8 min (22 atoms, 5×5×5 k-mesh, spin-polarised, light settings) on 4 vCPUs, summing to 15 min.", "r²SCAN single point (44 atoms, 64 k-points, spin-polarised, light settings): 8.7 min on 16 vCPUs (AMD EPYC).", "r²SCAN relaxation (22 atoms, 5×5×5 k-mesh, spin-polarised, 5 steps): 25 s on 16 vCPUs (AMD EPYC).", "r²SCAN relaxation (22 atoms, 5×5×5 k-mesh, 6 steps): 22 s on 4 vCPUs (AMD EPYC 9R45).", "r²SCAN single point (44 atoms, 54 k-points, spin-polarised, light settings): 3.7 min on 4 vCPUs (AMD EPYC 9R45).", "r²SCAN single point with band energies (22 atoms, 6×6×6 k-mesh, bands at 29 k-points, spin-polarised): 4 s on one H100 GPU.", "Together these used 3.7 vCPU-hours and 4 s of an H100."]}}